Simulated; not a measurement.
{"formula": "BaLa2Co", "space_group": "C2/m", "property": "a calculation that gave no result", "of": {"calculation": "small strains"}, "method": {"name": "small strains, for the crystal as relaxed in r²SCAN", "program": "The DFT code for the ground state"}, "notes": ["The remaining notes are on the crystal's structure and ground state.", "r²SCAN puts the magnetic metals Cr, Fe and Co too low in energy beside many of their compounds, so one that has been made can seem unstable, most of all where that element is among its competing phases."], "caution": "The crystal's structure or ground state is in some doubt; see the notes after the results.", "structure": {"cell": {"a": 7.118, "b": 4.184, "c": 10.011, "beta": 90.72}, "sites": [["Ba", "2a", 0, 0, 0], ["La", "4i", 0.3203, 0, 0.6421], ["Co", "2c", 0, 0, 0.5]], "relaxed_in": "r²SCAN", "starting_structure": "a calculated one from the Alexandria database"}, "ground_state": {"method": "r²SCAN", "program": "dft", "energy_above_hull_meV_per_atom": 89, "magnetic_order": "antiferromagnetic", "kind_of_order_is_decided_in_this_method": false}, "notes_on_the_results": {"notes": ["It was stopped before it finished.", "The remaining notes are on the crystal's structure and ground state.", "The crystal's relaxation began in space group R3m with 4 atoms in the primitive cell, and didn't keep that symmetry.", "The magnetic order is undecided, since a start with parallel spins from this structure ends lower. Only some starts reach its moments, and DFT often gives such a metal moments that the real one lacks, so this one's may not be real.", "Relaxed from the crystal's structure, a start with parallel spins ends as low or lower, so the magnetic order is in doubt."]}, "run_times": {"this_calculation": ["r²SCAN relaxation in a fixed cell, 8 runs (8 atoms, 1,568 k-points, spin-polarised): from 4.1 min (4 steps) to 44 min (11 steps) on 16 vCPUs, summing to 1.8 h.", "r²SCAN relaxation in a fixed cell, 32 runs (8 atoms, 1,568 k-points, spin-polarised): from 49 min (8 steps) to 3.4 h (11 steps) on 16 vCPUs (Intel Xeon), summing to 59 h.", "r²SCAN relaxation in a fixed cell, with its SCF unconverged, 28 runs (8 atoms, 1,568 k-points, spin-polarised): 11 to 82 min each on 16 vCPUs (Intel Xeon), summing to 14 h.", "r²SCAN single point (8 atoms, 1,568 k-points, spin-polarised): 18 min on 16 vCPUs (Intel Xeon).", "r²SCAN single point, with its SCF unconverged, 2 runs (8 atoms, 1,568 k-points, spin-polarised): 20 to 24 min each on 16 vCPUs (Intel Xeon).", "Together these used 1216 vCPU-hours."]}}